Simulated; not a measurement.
{"series": "Wet etching of Si(OH)₂(O⁻)–OSiH₃, with 3 further water molecules", "what_changes": "the etchant", "about": "These values are gathered from the members' own records, and the series may have further members that aren't given here. A pair of members is compared in the methods that have both. The methods disagree on it if two put it in opposite orders, each by more than any stated margin, and it's otherwise too close to tell if one is within that margin. Signs are counted likewise. A percentage is null where the mean size is within the margin. Agreement between methods doesn't show that they're right.", "quantities": [{"quantity": "the free-energy barrier at 25 °C, in kJ/mol, as the largest rise from the separate reactants, their complex or an intermediate", "methods_and_checks": ["Each cluster is a free molecule, whose name gives the bond that breaks after a dash, or as atoms 1 and 2 of its SMILES, and one step's rate isn't a film's etch rate. The functionals' values are def2-TZVPD single points by PySCF 2.15.1, in SMD water unless another continuum is named, on B3LYP-D4's structures, which a learned potential proposed, and with B3LYP-D4's vibrations. Any CCSD(T) is Psi4 1.11's DLPNO, with MP2's correction to the basis limit and ωB97M-V's solvation. The separate reactants are the cluster alone, and the etchant with its waters, each at 1 mol/L but for water, which is pure. Every method's barrier is along the path whose top is the lowest found by ωB97M-V, though it may start from a minimum beside that path, and every method's highest free energy is on that same path, which needn't be the lowest by the other methods. These calculations missed their check against measurements. ωB97M-V's barriers are 13 kJ/mol (17%) off on average for molecules in water, and order 49 of 53 clearly different pairs rightly, but its differences are about as far off as the measured ones are large. Against films' etch rates it's 27 kJ/mol (30%) off for Si, Ge and their compounds, and 44 (54%) too low for metals' oxides. It orders only 24 of 35 clear pairs of films rightly, and wrongly makes nitride faster than silica in dilute HF, and Ge slower than Si in H₂O₂.", {"for": ["OH⁻", "H₃O⁺ (hydrolysis)"], "about": "Water's own path also runs in such a bath, so a barrier above water's doesn't mean that this etchant slows the step."}], "members": [{"member": "water", "note": "Associative.", "ωB97M-V": 52.0, "PBE0-D3(BJ)": 59.9, "r²SCAN-D4": 52.4, "LC-ωPBE-D3(BJ)": 57.2, "CCSD(T)": 55.5, "ωB97M-V in C-PCM": 49.4}, {"member": "OH⁻", "note": "Associative. Its record lists a doubt.", "ωB97M-V": 53.5, "PBE0-D3(BJ)": 61.1, "r²SCAN-D4": 55.9, "LC-ωPBE-D3(BJ)": 61.0, "CCSD(T)": 61.3, "ωB97M-V in C-PCM": 53.2}, {"member": "H₃O⁺ (hydrolysis)", "note": "Associative.", "ωB97M-V": 75.3, "PBE0-D3(BJ)": 73.2, "r²SCAN-D4": 66.6, "LC-ωPBE-D3(BJ)": 70.9, "CCSD(T)": 83.0, "ωB97M-V in C-PCM": 82.8}, {"member": "F⁻", "note": "Associative. Its record lists a doubt.", "ωB97M-V": 57.5, "PBE0-D3(BJ)": 60.3, "r²SCAN-D4": 50.2, "LC-ωPBE-D3(BJ)": 63.7, "CCSD(T)": 65.2, "ωB97M-V in C-PCM": 49.5}, {"member": "HF₂⁻", "note": "Associative. Its record lists a doubt.", "ωB97M-V": 56.5, "PBE0-D3(BJ)": 63.9, "r²SCAN-D4": 57.6, "LC-ωPBE-D3(BJ)": 64.4, "CCSD(T)": 55.7, "ωB97M-V in C-PCM": 57.6}, {"member": "H₃PO₄", "note": "Associative.", "ωB97M-V": 64.1, "PBE0-D3(BJ)": 68.4, "r²SCAN-D4": 63.6, "LC-ωPBE-D3(BJ)": 63.2, "ωB97M-V in C-PCM": 68.6}], "agreement": {"margin": 4.0, "all methods": {"on_each_member's_sign": {"agree": 6, "disagree": 0}, "on_each_pair's_order": {"agree": 5, "disagree": 2, "too_close_to_tell": 8}}, "PBE0-D3(BJ) against ωB97M-V": {"on_each_member's_sign": {"agree": 6, "disagree": 0}, "on_each_pair's_order": {"agree": 9, "disagree": 0, "too_close_to_tell": 6}, "mean_difference": 4.65, "mean_absolute_difference_as_percent_of_the_mean_size": 8.9, "mean_absolute_difference_in_changes_between_members_as_percent_of_their_mean_size": 45.2}, "r²SCAN-D4 against ωB97M-V": {"on_each_member's_sign": {"agree": 6, "disagree": 0}, "on_each_pair's_order": {"agree": 9, "disagree": 0, "too_close_to_tell": 6}, "mean_difference": -2.1, "mean_absolute_difference_as_percent_of_the_mean_size": 5.7, "mean_absolute_difference_in_changes_between_members_as_percent_of_their_mean_size": 54.7}, "LC-ωPBE-D3(BJ) against ωB97M-V": {"on_each_member's_sign": {"agree": 6, "disagree": 0}, "on_each_pair's_order": {"agree": 8, "disagree": 0, "too_close_to_tell": 7}, "mean_difference": 3.58, "mean_absolute_difference_as_percent_of_the_mean_size": 8.9, "mean_absolute_difference_in_changes_between_members_as_percent_of_their_mean_size": 58.7}, "ωB97M-V in C-PCM against ωB97M-V": {"on_each_member's_sign": {"agree": 6, "disagree": 0}, "on_each_pair's_order": {"agree": 10, "disagree": 0, "too_close_to_tell": 5}, "mean_difference": 0.367, "mean_absolute_difference_as_percent_of_the_mean_size": 6.7, "mean_absolute_difference_in_changes_between_members_as_percent_of_their_mean_size": 67.1}, "CCSD(T) against ωB97M-V": {"on_each_member's_sign": {"agree": 5, "disagree": 0}, "on_each_pair's_order": {"agree": 5, "disagree": 0, "too_close_to_tell": 5}, "mean_difference": 5.18, "mean_absolute_difference_as_percent_of_the_mean_size": 9.3, "mean_absolute_difference_in_changes_between_members_as_percent_of_their_mean_size": 42.3}}}, {"quantity": "the path's highest free energy above the separate reactants at 25 °C, in kJ/mol", "methods_and_checks": ["Each cluster is a free molecule, whose name gives the bond that breaks after a dash, or as atoms 1 and 2 of its SMILES, and one step's rate isn't a film's etch rate. The functionals' values are def2-TZVPD single points by PySCF 2.15.1, in SMD water unless another continuum is named, on B3LYP-D4's structures, which a learned potential proposed, and with B3LYP-D4's vibrations. Any CCSD(T) is Psi4 1.11's DLPNO, with MP2's correction to the basis limit and ωB97M-V's solvation. The separate reactants are the cluster alone, and the etchant with its waters, each at 1 mol/L but for water, which is pure. Every method's barrier is along the path whose top is the lowest found by ωB97M-V, though it may start from a minimum beside that path, and every method's highest free energy is on that same path, which needn't be the lowest by the other methods. These calculations missed their check against measurements. ωB97M-V's barriers are 13 kJ/mol (17%) off on average for molecules in water, and order 49 of 53 clearly different pairs rightly, but its differences are about as far off as the measured ones are large. Against films' etch rates it's 27 kJ/mol (30%) off for Si, Ge and their compounds, and 44 (54%) too low for metals' oxides. It orders only 24 of 35 clear pairs of films rightly, and wrongly makes nitride faster than silica in dilute HF, and Ge slower than Si in H₂O₂.", {"for": ["OH⁻", "H₃O⁺ (hydrolysis)"], "about": "Water's own path also runs in such a bath, so a barrier above water's doesn't mean that this etchant slows the step."}], "members": [{"member": "water", "ωB97M-V": 35.7, "PBE0-D3(BJ)": 34.7, "r²SCAN-D4": 25.0, "LC-ωPBE-D3(BJ)": 38.1, "CCSD(T)": 42.4, "ωB97M-V in C-PCM": 19.3}, {"member": "OH⁻", "ωB97M-V": 53.5, "PBE0-D3(BJ)": 58.9, "r²SCAN-D4": 47.8, "LC-ωPBE-D3(BJ)": 61.0, "CCSD(T)": 61.3, "ωB97M-V in C-PCM": 50.1}, {"member": "H₃O⁺ (hydrolysis)", "ωB97M-V": 8.9, "PBE0-D3(BJ)": 4.2, "r²SCAN-D4": -1.3, "LC-ωPBE-D3(BJ)": 8.7, "CCSD(T)": 13.3, "ωB97M-V in C-PCM": -16.6}, {"member": "F⁻", "ωB97M-V": 57.5, "PBE0-D3(BJ)": 60.3, "r²SCAN-D4": 50.2, "LC-ωPBE-D3(BJ)": 63.7, "CCSD(T)": 65.2, "ωB97M-V in C-PCM": 49.5}, {"member": "HF₂⁻", "ωB97M-V": 34.2, "PBE0-D3(BJ)": 33.5, "r²SCAN-D4": 19.9, "LC-ωPBE-D3(BJ)": 43.2, "CCSD(T)": 42.0, "ωB97M-V in C-PCM": 18.0}, {"member": "H₃PO₄", "ωB97M-V": 3.3, "PBE0-D3(BJ)": -1.5, "r²SCAN-D4": -6.7, "LC-ωPBE-D3(BJ)": -0.2, "ωB97M-V in C-PCM": -17.1}], "agreement": {"margin": 4.0, "all methods": {"on_each_member's_sign": {"agree": 4, "disagree": 1, "too_close_to_tell": 1}, "on_each_pair's_order": {"agree": 12, "disagree": 1, "too_close_to_tell": 2}}, "PBE0-D3(BJ) against ωB97M-V": {"on_each_member's_sign": {"agree": 5, "disagree": 0, "too_close_to_tell": 1}, "on_each_pair's_order": {"agree": 13, "disagree": 0, "too_close_to_tell": 2}, "mean_difference": -0.5, "mean_absolute_difference_as_percent_of_the_mean_size": 10.0, "mean_absolute_difference_in_changes_between_members_as_percent_of_their_mean_size": 18.2}, "r²SCAN-D4 against ωB97M-V": {"on_each_member's_sign": {"agree": 4, "disagree": 0, "too_close_to_tell": 2}, "on_each_pair's_order": {"agree": 13, "disagree": 0, "too_close_to_tell": 2}, "mean_difference": -9.7, "mean_absolute_difference_as_percent_of_the_mean_size": 30.1, "mean_absolute_difference_in_changes_between_members_as_percent_of_their_mean_size": 13.1}, "LC-ωPBE-D3(BJ) against ωB97M-V": {"on_each_member's_sign": {"agree": 5, "disagree": 0, "too_close_to_tell": 1}, "on_each_pair's_order": {"agree": 13, "disagree": 0, "too_close_to_tell": 2}, "mean_difference": 3.57, "mean_absolute_difference_as_percent_of_the_mean_size": 14.9, "mean_absolute_difference_in_changes_between_members_as_percent_of_their_mean_size": 22.0}, "ωB97M-V in C-PCM against ωB97M-V": {"on_each_member's_sign": {"agree": 4, "disagree": 1, "too_close_to_tell": 1}, "on_each_pair's_order": {"agree": 12, "disagree": 0, "too_close_to_tell": 3}, "mean_difference": -15.0, "mean_absolute_difference_as_percent_of_the_mean_size": 46.6, "mean_absolute_difference_in_changes_between_members_as_percent_of_their_mean_size": 36.4}, "CCSD(T) against ωB97M-V": {"on_each_member's_sign": {"agree": 5, "disagree": 0}, "on_each_pair's_order": {"agree": 8, "disagree": 0, "too_close_to_tell": 2}, "mean_difference": 6.88, "mean_absolute_difference_as_percent_of_the_mean_size": 18.1, "mean_absolute_difference_in_changes_between_members_as_percent_of_their_mean_size": 6.8}}}, {"quantity": "the free energy of the whole reaction with the neutral reagent, between separate molecules with no explicit water at 25 °C, in kJ/mol", "methods_and_checks": ["Each cluster is a free molecule, whose name gives the bond that breaks after a dash, or as atoms 1 and 2 of its SMILES, and one step's rate isn't a film's etch rate. The functionals' values are def2-TZVPD single points by PySCF 2.15.1, in SMD water unless another continuum is named, on B3LYP-D4's structures, which a learned potential proposed, and with B3LYP-D4's vibrations. Any CCSD(T) is Psi4 1.11's DLPNO, with MP2's correction to the basis limit and ωB97M-V's solvation. The separate reactants are the cluster alone, and the etchant with its waters, each at 1 mol/L but for water, which is pure.", "Against eight measured equilibria, ωB97M-V's net reactions are 28 kJ/mol (109%) too favourable for the four in which HF replaces a borate's OH, and 6 (47%) off on average for the rest.", {"for": ["HF"], "about": "Against the NBS tables (Wagman et al., J. Phys. Chem. Ref. Data 11, Suppl. 2, 1982), ωB97M-V in SMD hydrates a lone HF 14 kJ/mol (43%) too weakly, and a water 4 kJ/mol (16%) too strongly, which by itself makes the side with HF too high."}], "members": [{"member": "water", "ωB97M-V": 6.8, "PBE0-D3(BJ)": 6.9, "r²SCAN-D4": 7.2, "LC-ωPBE-D3(BJ)": 8.0, "CCSD(T)": 8.5, "ωB97M-V in C-PCM": 8.7}, {"member": "HF", "ωB97M-V": -42.9, "PBE0-D3(BJ)": -41.9, "r²SCAN-D4": -44.6, "LC-ωPBE-D3(BJ)": -41.3, "CCSD(T)": -41.4, "ωB97M-V in C-PCM": -41.9}, {"member": "H₃PO₄", "note": "The form of O=P(O)(O)O[Si]([O-])(O)O that is used has O(P) and OH(Si) in place of the named form's O(Si) and OH(P), since none was found that is clearly lower by ωB97M-V.", "ωB97M-V": -71.9, "PBE0-D3(BJ)": -75.1, "r²SCAN-D4": -73.1, "LC-ωPBE-D3(BJ)": -75.2, "CCSD(T)": -72.9, "ωB97M-V in C-PCM": -83.0}], "agreement": {"margin": 4.0, "all methods": {"on_each_member's_sign": {"agree": 3, "disagree": 0}, "on_each_pair's_order": {"agree": 3, "disagree": 0}}, "PBE0-D3(BJ) against ωB97M-V": {"on_each_member's_sign": {"agree": 3, "disagree": 0}, "on_each_pair's_order": {"agree": 3, "disagree": 0}, "mean_difference": -0.7, "mean_absolute_difference_as_percent_of_the_mean_size": 3.5, "mean_absolute_difference_in_changes_between_members_as_percent_of_their_mean_size": 5.3}, "r²SCAN-D4 against ωB97M-V": {"on_each_member's_sign": {"agree": 3, "disagree": 0}, "on_each_pair's_order": {"agree": 3, "disagree": 0}, "mean_difference": -0.833, "mean_absolute_difference_as_percent_of_the_mean_size": 2.7, "mean_absolute_difference_in_changes_between_members_as_percent_of_their_mean_size": 2.7}, "LC-ωPBE-D3(BJ) against ωB97M-V": {"on_each_member's_sign": {"agree": 3, "disagree": 0}, "on_each_pair's_order": {"agree": 3, "disagree": 0}, "mean_difference": -0.167, "mean_absolute_difference_as_percent_of_the_mean_size": 5.0, "mean_absolute_difference_in_changes_between_members_as_percent_of_their_mean_size": 6.2}, "CCSD(T) against ωB97M-V": {"on_each_member's_sign": {"agree": 3, "disagree": 0}, "on_each_pair's_order": {"agree": 3, "disagree": 0}, "mean_difference": 0.733, "mean_absolute_difference_as_percent_of_the_mean_size": 3.5, "mean_absolute_difference_in_changes_between_members_as_percent_of_their_mean_size": 3.4}, "ωB97M-V in C-PCM against ωB97M-V": {"on_each_member's_sign": {"agree": 3, "disagree": 0}, "on_each_pair's_order": {"agree": 3, "disagree": 0}, "mean_difference": -2.73, "mean_absolute_difference_as_percent_of_the_mean_size": 11.5, "mean_absolute_difference_in_changes_between_members_as_percent_of_their_mean_size": 16.5}}}]}